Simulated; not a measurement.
{"formula": "CeFeBr6", "space_group": "P-31m", "property": "magnetic ground state among collinear orders", "method": {"name": "r²SCAN+U+rVV10 (U = 2.5 eV on Fe)", "program": "dft", "known_error": "On oxides and halides with a U in our tests, it told rightly whether a magnet has a net moment or is an antiferromagnet in 158 of 184, missed measured ordered moments by 0.3 μB on average, and gave an order to 10 of 11 that really have none."}, "notes": ["The moments are spins alone, and a site's is that within a sphere whose radius is about 0.4 of its atom's shortest bond.", "r²SCAN leaves the 4f electron of trivalent Ce at the Fermi level, which can make an insulator a metal. A partly filled 4f shell has several states in r²SCAN, and a calculation can end in one that is up to 0.1 eV per atom above the lowest.", "In our tests on five chlorides and bromides, the gap in r²SCAN with a U was up to 1.5 eV too narrow."], "caution": "Some of these results are doubtful; see the notes after them.", "structure": {"cell": {"a": 6.662, "c": 6.614}, "sites": [["Ce", "1a", 0, 0, 0], ["Fe", "1b", 0, 0, 0.5], ["Br", "6k", 0.322, 0, 0.2689]], "relaxed_in": "r²SCAN+U+rVV10 (U = 2.5 eV on Fe)", "starting_structure": "a calculated one from the Alexandria database"}, "values": {"magnetic_order": "antiferromagnetic", "kind_of_order_is_decided_in_this_method": true, "net_moment_μB_per_formula_unit": 0.0, "site_moments_μB": {"Ce": [0.04, -0.04], "Fe": [3.66, -3.66], "Br": [0.04, -0.04]}, "list_of_orders": [{"order": "the ground state's order (spins opposed in none of the Fe–Fe pairs at 6.61 Å and 2/3 at 6.66 Å)", "energy_meV_per_magnetic_atom": -0.7}, {"order": "parallel spins", "energy_meV_per_magnetic_atom": 0}, {"order": "spins opposed in all of the Fe–Fe pairs at 6.61 Å and none at 6.66 Å", "energy_meV_per_magnetic_atom": 0.6}, {"order": "spins opposed in all of the Fe–Fe pairs at 6.61 Å and 2/3 at 6.66 Å", "energy_meV_per_magnetic_atom": 0.9}]}, "ground_state": {"method": "r²SCAN+U+rVV10", "program": "dft", "energy_above_hull_meV_per_atom": 43}, "notes_on_the_results": {"notes": ["By their coarse meshes of k-points, the list's energies can be several meV off.", "The crystal's relaxation began in space group C2/m with 8 atoms in the primitive cell, and ended within 0.03 Å of the higher symmetry of space group P-31m.", "Spins are parallel out to 6.61 Å, and opposed in 2/3 of the Fe–Fe pairs at 6.66 Å and in 2/3 at 9.39 Å. The spins form alternating (010) layers, 5.8 Å apart. With its spins parallel, the net moment is 4.00 μB per formula unit, which counts the spin outside the spheres too.", "This is the lowest state found from nine collinear starts. The list's distances and energies, per Fe, are from rougher runs with fewer k-points, on the structure relaxed from parallel spins. With the two compared states relaxed and with the full k-points, this state lies 0.7 meV per Fe below parallel spins. The list leaves out the state without moments, which lies at +2162.", "The electrons with a U may settle in several states, and this is the lowest that a search found in this cell.", "Its Ce comes out tetravalent, with no moment, which is doubtful in a compound without N, O, F or Cl: in our tests Ce was trivalent in all 30 such compounds that had a gap and a measured structure, though most of their formulas ask for that. So the real crystal, if it exists, may have moments on Ce, and then a narrower gap or none, whatever the method's usual error."]}}